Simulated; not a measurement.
{"formula": "Cs3Mg2CdCl9", "space_group": "P-3m1", "property": "Bader charges", "method": {"name": "r²SCAN+rVV10, with Bader's analysis of the density", "program": "our DFT code", "known_error": "In our tests on over 100 crystals, our DFT code's and VASP's mean charges of an element differed by 0.01 e in the median, and by about 0.3 e at most, in perchlorates, where our DFT code's match a calculation with all the electrons."}, "notes": ["Sites are numbered by element in the order of the structure's list, and are given only where an element's atoms differ by 0.05 e or more.", "A Bader charge is not an oxidation state: in a salt it's usually smaller, and in an alloy it also counts how the atoms share the space.", "Our own script averages the atoms' charges, and gives any maximum of the density on a bond between two like atoms of a non-metal or metalloid to those atoms.", "The remaining notes are on the crystal's structure and ground state.", "The gap of a halide in r²SCAN+rVV10 is typically 25 to 35% too narrow, by our tests."], "structure": {"cell": {"a": 7.208, "c": 8.835}, "sites": [["Cs", "1a", 0, 0, 0], ["Cs", "2d", "1/3", "2/3", 0.335], ["Mg", "2d", "1/3", "2/3", 0.8395], ["Cd", "1b", 0, 0, 0.5], ["Cl", "3e", 0.5, 0, 0], ["Cl", "6i", 0.1706, 0.8294, 0.6725]], "relaxed_in": "r²SCAN+rVV10", "starting_structure": "a calculated one from the Alexandria database"}, "values": {"mean_charges_e": {"Cs": 0.87, "Mg": 1.75, "Cd": 1.25, "Cl": -0.82}, "charges_of_unlike_sites_e": {"Cl1": -0.87, "Cl2": -0.79}, "mean_basin_volumes_Å3": {"Cs": 34.5, "Mg": 5.6, "Cd": 15.4, "Cl": 29.7}}, "ground_state": {"method": "r²SCAN+rVV10", "program": "our DFT code", "energy_above_hull_meV_per_atom": 9, "magnetic_order": "none"}, "run_times": {"this_property": ["Our DFT code, r²SCAN+rVV10 single point with Bader charges (15 atoms, 5×5×5 k-mesh): 24 s on 4 vCPUs (Intel Xeon)."]}}